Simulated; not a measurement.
{"formula": "Ba8RhPt2Au", "space_group": "P2/m", "property": "Mössbauer parameters", "of": {"nucleus": "197Au"}, "method": {"name": "r²SCAN", "program": "dft", "known_error": "Those of linear gold(I) were 11 to 38% too small, and those of square-planar gold(III) up to 1.9 mm/s off, most of all where the measured one is near zero."}, "notes": ["Spin–orbit coupling is left out, which can move the gradients at and beside Pt and Au. In our tests it moved some heavy elements' by next to nothing, and Bi's in Bi₂Se₃ by over half.", "The line was fitted to shifts from −1.47 to +2.45 mm/s, so one outside that range may be further off."], "structure": {"cell": {"a": 7.524, "b": 9.318, "c": 7.563, "beta": 90.47}, "sites": [["Ba", "2m", 0.2845, 0, 0.698], ["Ba", "2n", 0.3012, 0.5, 0.6819], ["Ba", "4o", 0.2107, 0.2362, 0.1935], ["Rh", "1a", 0, 0, 0], ["Pt", "2l", 0.5, 0.2461, 0.5], ["Au", "1b", 0, 0.5, 0]], "relaxed_in": "r²SCAN", "starting_structure": "a calculated one from the Alexandria database"}, "values": {"sites": {"Au": {"isomer_shift_mm_per_s": null, "quadrupole_splitting_mm_per_s": 1.37, "Vzz_1e21_V_per_m2": 12.8, "asymmetry": 0.24, "Vzz_axis": "along b"}}}, "ground_state": {"method": "r²SCAN", "program": "dft", "energy_above_hull_meV_per_atom": 1, "magnetic_order": "none"}, "notes_on_the_results": {"notes": ["The parameters are for atoms at rest. Velocities are for the γ ray of 77.3 keV. The splitting has the sign of eQVzz, for the ground level's tabulated quadrupole moment Q of +547 mb (Stone, IAEA, INDC(NDS)-0833, 2021).", "At Au the isomer shift comes out as +8.80 mm/s.", "By Löwdin's projections in the DFT code, Au's d orbitals hold 9.71 electrons, and dxy + dx²−y² − (dxz + dyz)/2 − dz² is 0.00, with z along the axis of Vzz. These counts move charge from anions to cations, so they compare only between sites with like neighbours, and to about 0.03 electron. A positive imbalance makes Vzz more positive, but uneven p orbitals, which aren't counted, often outweigh it.", "The isomer shift is against a source in Pt, from the density at the nucleus by a straight line that is fitted to the measured shifts of 12 sites. It misses those by nearly a fifth of their range, so the shift isn't given as a value."]}, "run_times": {"this_property": ["r²SCAN single point with electric field gradients (12 atoms, 360 k-points): 2.1 min on 4 vCPUs (Intel Xeon).", "r²SCAN single point with electric field gradients on a coarser k-mesh as a check (12 atoms, 160 k-points): 2.3 min on 4 vCPUs (Intel Xeon).", "r²SCAN single point (12 atoms, 160 k-points): 25 s on 16 vCPUs (AMD EPYC).", "Together these used 24 vCPU-minutes."]}}